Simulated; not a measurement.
{"what": "The passage of one K atom through graphene with a divacancy whose 4 rim atoms are replaced by N.", "series": ["Metals through graphene with a divacancy whose 4 rim atoms are replaced by N (the metal changes)", "K through openings in graphene (the opening changes)"], "method": "Plane-wave PAW DFT in our DFT code, with a smooth cutoff about 510 eV, Gaussian smearing of 0.05 eV, a dipole correction and a search for lower electronic states at each minimum and top. Structures, and every value that names no other method, are from r²SCAN+rVV10 on a shifted 2×2 k-mesh, at its own lattice constant. The values of HSE06+rVV10, rev-vdW-DF2, RPBE are single points at those structures, and not their own minima or saddles. HSE06's rVV10 has our DFT code's own fitted damping. RPBE has no dispersion. Each value under energies includes the change that r²SCAN+rVV10 gave on a shifted 4×4 k-mesh. The periodic cell is neutral, with one guest, and the sheet free-standing, with no substrate, metal film or field. Energies are static, with no zero-point or thermal terms, and with collinear spin and no spin–orbit coupling.", "search": "The learned potential PET-MAD-S 1.6 proposed the structures: it dropped the atom on up to ten spots of each face (or of one, where they're alike) and put it at 16 random places in the sheet, all within 2.5 Å of the defect's middle, and relaxed 15 ways through, of which 1 had its minima relaxed in DFT. The minima and tops given here were then relaxed in r²SCAN+rVV10, with every atom free and the cell fixed, the tops by a climbing elastic band. The atom was also dropped into the widest channel in r²SCAN+rVV10 itself. The path is the lowest over all those hops, which may be joined through copies by symmetry. Hops that looked far lower than the highest weren't climbed. No path was tried on which the atom stays behind in place of one of the sheet's, so a lower route may exist.", "lab_check": "The barriers are unchecked, as we found no measured one for a metal's passage through a known opening. Against related measurements, mostly on supported sheets or bulk crystals, r²SCAN+rVV10 missed two of our marks. Taking a top under the free atom's energy plus 0.3 eV as passable, it gave 4 of 5 reported outcomes (3 of them inferred with DFT's help), but not the only one that was blocked, Au at bilayer silica. For K on graphene it gave a binding 46% (0.46 eV) stronger, and a height just over 7% lower, than those on graphite, against marks of 25% and 7%. It met our marks on 6 bond lengths in graphene's holes (1.2% off on average; 4 are EXAFS fits of N-doped carbon powders) and on adatoms' sites and magnetism (5 of 6 right, but not Co's site).", "known_errors": "The search can miss a lower path or minimum. A second one, with other random starts and twice the effort, moved 5 of 58 random cases' barriers by over 0.1 eV: one down by 0.4 eV (53%), and four up by 8 to 14%. Another learned potential led DFT to a barrier over 0.1 eV lower in 2 of 27 (by 4 to 5%), and to such a deeper minimum in 1 of 28 (by 7% of its binding). Cells about twice as large moved 10 barriers by 0.05 eV on average (1.5% of their mean, but 45% of the smallest), and their binding energies by up to 7%, though the cases that depend most on the k-mesh weren't among them. In 4 cases VASP, on the same structures, differed by up to 0.02 eV in the barrier (at most 8%) and up to 0.13 eV in the binding energy (29% of that one).", "definitions": "A minimum counts if the guest has pulled none of the sheet's atoms from its place and lies within 3.3 Å of the defect's axis, or else only where no other was found. A landing is the lowest such one that an atom dropped from that side relaxed into, which can lie within the sheet, or at which the proposed paths stopped at over 0.5 Å from the middle on that side, if the way from there has the same top. A barrier is the path's top over that landing, so it leaves out the energy to get away again afterwards. The binding energy is the free atom's and the empty sheet's, less that of the deepest minimum that counts, which needn't lie on the path. A height is over the sheet's middle plane, as that lies about the atom. The solid metal is bcc K.", "empty_sheet": {"cell": "C66N4", "unstrained_lattice_constant_A": 2.455, "faces_are_alike": true, "widest_straight_channel_radius_to_the_nuclei_A": 1.92, "buckling_A": 0.3, "cell_moment_muB": {"r²SCAN+rVV10": 0.0, "HSE06+rVV10": 0.0, "rev-vdW-DF2": 0.0, "RPBE": 0.0}, "work_function_of_the_upper_face_eV": 4.51, "about": "This is the lowest form that was found from starts near the plain cut. One whose atoms have hopped to other sites could be lower.", "largest_move_as_the_opening_relaxed_A": 0.17}, "free_atom_moment_muB": {"r²SCAN+rVV10": 1.0, "HSE06+rVV10": 1.0, "rev-vdW-DF2": 1.0, "RPBE": 1.0}, "energies": {"barrier_from_above_eV": {"r²SCAN+rVV10": 4.33, "HSE06+rVV10": 4.38, "rev-vdW-DF2": 4.03, "RPBE": 4.09}, "binding_energy_eV": {"r²SCAN+rVV10": 3.44, "HSE06+rVV10": 3.33, "rev-vdW-DF2": 3.16, "RPBE": 2.63}, "top_over_the_free_atom_eV": {"r²SCAN+rVV10": 0.89, "HSE06+rVV10": 1.05, "rev-vdW-DF2": 0.87, "RPBE": 1.45}, "deepest_minimum_over_the_solid_metal_eV": {"r²SCAN+rVV10": -2.52}, "top_over_the_solid_metal_eV": {"r²SCAN+rVV10": 1.81}, "deepest_minimum_over_an_adatom_on_the_perfect_sheet_eV": {"r²SCAN+rVV10": -1.98, "HSE06+rVV10": -1.99, "rev-vdW-DF2": -1.91, "RPBE": -1.75}, "top_over_an_adatom_on_the_perfect_sheet_eV": {"r²SCAN+rVV10": 2.35, "HSE06+rVV10": 2.39, "rev-vdW-DF2": 2.12, "RPBE": 2.34}}, "agreement": {"barrier_from_above": "The 4 functionals span 0.35 eV (8% of r²SCAN+rVV10's value), and agree on the sign.", "binding_energy": "The 4 functionals span 0.81 eV (24% of r²SCAN+rVV10's value), and agree on the sign.", "top_over_the_free_atom": "The 4 functionals span 0.58 eV (65% of r²SCAN+rVV10's value), and agree on the sign."}, "rates": {"about": "log₁₀ of the passages a second of an atom at the upper landing, by Arrhenius's law with an assumed, and not calculated, attempt frequency of 10¹³ per second. It leaves out getting away on the far side, and the atom's leaving by easier ways.", "at_100_C": {"r²SCAN+rVV10": -45.5, "HSE06+rVV10": -46.2, "rev-vdW-DF2": -41.4, "RPBE": -42.2, "spread_in_decades": 4.7}, "at_400_C": {"r²SCAN+rVV10": -19.4, "HSE06+rVV10": -19.8, "rev-vdW-DF2": -17.2, "RPBE": -17.6, "spread_in_decades": 2.6}}, "landing_from_above": {"height_A": 1.84, "nearest_neighbours_A": {"N": [2.62, 2.62, 2.62, 2.62]}, "guest_hirshfeld_moment_muB": 0.01, "guest_bader_charge_e": 0.87, "largest_move_of_a_sheet_atom_A": 0.29, "cell_moment_muB": {"r²SCAN+rVV10": 0.99, "HSE06+rVV10": 1.0, "rev-vdW-DF2": 0.49, "RPBE": 0.73}, "about_the_moments": "On the finer k-mesh r²SCAN+rVV10 gives the cell 0.59 μB, so these moments, and the splitting of any levels, come partly from the coarser one.", "work_function_of_the_upper_face_eV": 3.34}, "top_of_the_path": {"height_A": 0.0, "nearest_neighbours_A": {"N": [2.25, 2.25, 2.25, 2.25], "C": [2.73, 2.73, 2.73, 2.73]}, "guest_hirshfeld_moment_muB": 0.01, "guest_bader_charge_e": 0.8, "largest_move_of_a_sheet_atom_A": 0.72, "cell_moment_muB": {"r²SCAN+rVV10": 1.0, "HSE06+rVV10": 1.0, "rev-vdW-DF2": 0.74, "RPBE": 0.87}, "about_the_moments": "On the finer k-mesh r²SCAN+rVV10 gives the cell 0.73 μB, so these moments, and the splitting of any levels, come partly from the coarser one.", "work_function_of_the_upper_face_eV": 4.18, "energy_of_bending_the_sheet_alone_eV": 2.42}, "path": {"about": "From above to below, in r²SCAN+rVV10, without the finer mesh. Energies count from the landing from above, and the images' include the smearing's entropy.", "steps": [{"minimum_eV": 0.0, "height_A": 1.84, "nearest_neighbours_A": {"N": [2.62, 2.62, 2.62, 2.62]}}, {"hop": "climbed", "top_eV": 4.33, "images_height_A": [1.84, 1.81, 1.31, 0.0, -1.14, -1.76, -1.81, -1.84], "images_eV": [0.0, 0.11, 1.27, 4.33, 1.73, 0.29, 0.06, 0.0], "images_cell_moment_muB": [1.0, 1.0, 1.0, 1.0, 1.0, 1.0, 1.0, 1.0]}, {"minimum_eV": 0.0, "height_A": -1.84, "nearest_neighbours_A": {"N": [2.62, 2.62, 2.62, 2.62]}}], "crosses_this_far_from_the_axis_A": 0.0}, "structures": {"about": "Cartesian positions in Å, from r²SCAN+rVV10, of the guest and of 24 of the sheet's atoms about its way.", "cell": [[14.728, 0.0, 0.0], [-7.364, 12.755, 0.0], [0.0, 0.0, 14.0]], "empty": ["C -1.75 2.47 -0.07", "N -0.57 1.83 -0.15", "C -1.82 3.90 -0.04", "C 1.82 -3.90 0.04", "N 0.57 -1.83 0.15", "C 1.75 -2.47 0.06", "N 1.87 0.43 -0.15", "C 3.02 -0.27 -0.07", "C 0.58 2.49 -0.12", "C 1.87 1.75 -0.12", "C 0.62 3.91 -0.06", "C 2.99 -1.72 0.00", "C 4.29 0.38 -0.04", "C 3.08 2.50 -0.06", "C -4.29 -0.38 0.04", "C -4.30 -1.79 0.05", "C -3.08 -2.50 0.06", "C -3.02 0.27 0.06", "N -1.87 -0.43 0.15", "C -2.99 1.72 0.00", "C -0.62 -3.91 0.06", "C 0.60 -4.62 0.04", "C -1.87 -1.75 0.12", "C -0.58 -2.49 0.12"], "landing_from_above": ["K 0.02 0.03 1.95", "C -1.75 2.48 0.09", "N -0.56 1.84 0.14", "C -1.82 3.90 0.01", "C 1.82 -3.90 0.04", "N 0.56 -1.85 0.21", "C 1.75 -2.48 0.12", "N 1.88 0.44 0.14", "C 3.02 -0.27 0.08", "C 0.60 2.51 0.04", "C 1.87 1.77 0.04", "C 0.63 3.92 -0.04", "C 2.99 -1.73 0.10", "C 4.29 0.38 0.00", "C 3.08 2.51 -0.04", "C -4.29 -0.38 0.03", "C -4.31 -1.79 0.00", "C -3.08 -2.51 0.01", "C -3.02 0.27 0.12", "N -1.88 -0.44 0.21", "C -2.99 1.73 0.11", "C -0.63 -3.92 0.01", "C 0.60 -4.63 0.01", "C -1.87 -1.77 0.11", "C -0.60 -2.51 0.11"], "top_of_the_path": ["K 0.00 0.00 0.00", "C -1.77 2.51 -0.36", "N -0.64 1.98 -0.85", "C -1.83 3.92 -0.24", "C 1.83 -3.92 0.24", "N 0.64 -1.98 0.85", "C 1.77 -2.51 0.36", "N 2.03 0.44 -0.85", "C 3.06 -0.28 -0.36", "C 0.59 2.55 -0.75", "C 1.92 1.79 -0.75", "C 0.64 3.94 -0.45", "C 2.97 -1.72 0.00", "C 4.31 0.38 -0.23", "C 3.09 2.52 -0.45", "C -4.31 -0.38 0.24", "C -4.32 -1.80 0.31", "C -3.09 -2.52 0.45", "C -3.06 0.28 0.36", "N -2.03 -0.44 0.85", "C -2.97 1.72 0.00", "C -0.64 -3.94 0.45", "C 0.60 -4.64 0.31", "C -1.92 -1.79 0.76", "C -0.59 -2.55 0.76"]}, "run_times": ["relaxation with r²SCAN+rVV10 in our DFT code (2 atoms): 4 s on 8 vCPUs (AMD EPYC).", "starting structures, relaxed by the learned potential PET-MAD-S 1.6 (70 atoms): 80 s on 4 vCPUs (AMD EPYC).", "r²SCAN+rVV10 relaxations in our DFT code, with searches for lower electronic states, 7 runs (70 to 71 atoms): 123 to 230 s each on 16 vCPUs (AMD EPYC).", "a search for resting places and paths, by the learned potential PET-MAD-S 1.6 (71 atoms): 400 s on 8 vCPUs (AMD EPYC).", "r²SCAN+rVV10 climbing elastic band in our DFT code, with a search for lower electronic states at its top (71 atoms): 813 s on 16 vCPUs (AMD EPYC).", "single points in our DFT code, with searches for lower electronic states, by r²SCAN+rVV10, rev-vdW-DF2, RPBE, 4 runs (1 to 71 atoms): 69 to 685 s each on 16 vCPUs (AMD EPYC).", "HSE06+rVV10 single point in our DFT code, started from r²SCAN+rVV10's, with searches for lower electronic states, 4 runs (1 to 71 atoms): 12 to 50 s each on one H200.", "single points in our DFT code, with searches for lower electronic states, by r²SCAN+rVV10 (70 atoms): 226 s on 16 vCPUs (AMD EPYC).", "r²SCAN+rVV10 relaxation of the solid metal in our DFT code (1 atoms): 16 s on 8 vCPUs (AMD EPYC)."]}